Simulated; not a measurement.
{"formula": "C5H7Cl3O", "space_group": "P2_1/c", "property": "orbital make-up of the electronic states", "method": {"name": "r²SCAN+rVV10, with Löwdin's projections of the states", "program": "our DFT code", "known_error": "In our tests on 61 crystals, our DFT code and VASP agreed within 0.05 eV on a centre and 1 point on a share nine times in ten, but another choice of orbitals often changes a share by 10 to 60% of itself, and typically moves a centre by 0.1 eV, or by 0.3 for an early metal's d and 0.7 for a metal's p."}, "notes": ["Our DFT code projects the states on free atoms' orbitals, made orthogonal by Löwdin's method, and our own script averages over energy, so counts and shares are approximate.", "A shell's centre is the mean energy of the middle 80% of its filled states, over all its element's atoms, and its marks are the means around their 10% and 90% points. Its count includes its share of the bonds, so a formally empty shell has one too.", "Energies are from the valence-band top, and states are counted down to −12 eV. A shell may have gaps between its marks, so its centre is a mean and needn't be a level. Weight in a distant band can pull a mark far out, and the centre too.", "The shares of the highest filled and the lowest empty state are means over any states that are degenerate with them. Those within 0.3 eV can differ, since a flatter band nearby can outweigh that state.", "The remaining notes are on the crystal's structure and ground state.", "In a crystal of molecules, the gap in r²SCAN+rVV10 was typically 35 to 45% narrower than by G₀W₀ in our tests."], "caution": "Some of these results are doubtful; see the notes after them.", "structure": {"cell": {"a": 6.49, "b": 7.942, "c": 15.079, "beta": 103.04}, "sites": [["C", "4e", 0.0032, 0.0069, 0.1533], ["C", "4e", 0.1165, 0.1628, 0.8495], ["C", "4e", 0.1551, 0.5552, 0.4331], ["C", "4e", 0.297, 0.0944, 0.9268], ["C", "4e", 0.3964, 0.5515, 0.1209], ["H", "4e", -0.0136, 0.0871, 0.2102], ["H", "4e", 0.0326, 0.2667, 0.8724], ["H", "4e", 0.1637, 0.1968, 0.787], ["H", "4e", 0.1691, 0.0053, 0.1495], ["H", "4e", 0.3463, 0.1692, 0.9887], ["H", "4e", 0.365, 0.6488, 0.069], ["H", "4e", 0.4381, 0.0562, 0.9034], ["O", "4e", 0.1587, 0.6646, 0.4892], ["Cl", "4e", 0.1835, 0.0925, 0.5977], ["Cl", "4e", 0.3636, 0.5507, 0.8846], ["Cl", "4e", 0.4178, 0.652, 0.2278]], "relaxed_in": "r²SCAN+rVV10", "starting_structure": "a measured one from the Crystallography Open Database"}, "values": {"filled_shells": {"C 2p": {"electrons_per_atom": 2.8, "centre_eV": -4.7, "lower_mark_eV": -8.6, "upper_mark_eV": -1.8}, "H 1s": {"electrons_per_atom": 0.7, "centre_eV": -5.68, "lower_mark_eV": -11.0, "upper_mark_eV": -2.2}, "O 2p": {"electrons_per_atom": 4.6, "centre_eV": -3.57, "lower_mark_eV": -6.5, "upper_mark_eV": -0.1}, "Cl 3p": {"electrons_per_atom": 5.1, "centre_eV": -2.99, "lower_mark_eV": -6.5, "upper_mark_eV": -1.6}}, "shares_within_0.3_eV_of_the_valence_band_top_percent": {"O 2p": 57, "C 2p": 34, "H 1s": 3, "Cl 3p": 2, "the rest": 5}, "shares_within_0.3_eV_of_the_conduction_band_bottom_percent": {"C 2p": 32, "Cl 3p": 23, "O 2p": 11, "H 1s": 10, "the rest": 24}, "shares_of_the_highest_filled_state_percent": {"O 2p": 57, "C 2p": 34, "H 1s": 3, "Cl 3p": 2, "the rest": 4}, "shares_of_the_lowest_empty_state_percent": {"Cl 3p": 40, "C 2p": 16, "H 1s": 3, "O 2p": 2, "the rest": 40}}, "ground_state": {"method": "r²SCAN+rVV10", "program": "our DFT code", "energy_above_hull_meV_per_atom": 261, "magnetic_order": "none"}, "notes_on_the_results": {"notes": ["What a shell has below the lowest energy that is counted, as in the 2s bands of N, O and F, is left out, so its count can be short. That limit may run through a band here, so the marks and centres of H 1s may depend on it.", "The rest of the states lies in shells that aren't named, such as most elements' outer s, or in no orbital, as between the atoms. At the lowest empty state it is so large that the named shells are a poor description.", "The remaining notes are on the crystal's structure and ground state.", "Its volume ends 9% smaller than in the measured structure from which it began. The calculation leaves out thermal and zero-point expansion."]}, "run_times": {"this_property": ["Our DFT code, r²SCAN+rVV10 single point with density of states (64 atoms, 48 k-points, 252-point k-mesh for the density of states): 2.7 min on 16 vCPUs (Intel Xeon)."]}}